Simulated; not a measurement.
{"formula": "AgPdO2", "space_group": "C2/m", "property": "effective masses", "method": {"name": "r²SCAN without spin–orbit coupling or phonons, as the bare bands' conductivity masses, averaged over each edge's carriers at 300 K", "program": "The DFT code and BoltzTraP2 26.3.1"}, "notes": ["A carrier's mass is the harmonic mean over directions.", "The distance to the next band is the least at one k-point, among the states within 0.1 eV of the edge.", "Coordinates of k are in the reciprocal axes of the conventional cell.", "The remaining notes are on the crystal's structure and ground state.", "r²SCAN puts Cu's and Ag's filled d levels too high, so such a compound's gap is typically 0.8 to 1.5 eV too narrow, and can close."], "caution": "Some of these results are doubtful; see the notes after them.", "structure": {"cell": {"a": 13.091, "b": 3.027, "c": 6.171, "beta": 117.21}, "sites": [["Ag", "4i", 0.2273, 0, 0.7821], ["Pd", "2a", 0, 0, 0], ["Pd", "2d", 0, 0.5, 0.5], ["O", "4i", 0.0545, 0, 0.7426], ["O", "4i", 0.3935, 0, 0.8225]], "relaxed_in": "r²SCAN", "starting_structure": "a calculated one from the Alexandria database"}, "values": {"electron_mass_mₑ": 0.5, "electron_masses_by_direction_mₑ": {"at 16° from a": 0.31, "at 16° from the normal to the ab plane": 0.63, "along b": 0.81}, "electron_density_of_states_mass_mₑ": 0.52, "effective_density_of_conduction_states_at_300_K_per_cm3": 9.5e+18, "conduction_bottom_at": "zone-boundary point k = (1, 0, −0.5)", "distance_to_the_next_conduction_band_eV": 1.79, "hole_mass_mₑ": 2.0, "hole_masses_by_direction_mₑ": {"along b": 1.4, "at 15° from c": 1.8, "at 15° from the normal to the bc plane": 4.0}, "hole_density_of_states_mass_mₑ": 3.6, "effective_density_of_valence_states_at_300_K_per_cm3": 1.7e+20, "valence_top_at": "near k = (0, 0.48, 0.5)", "distance_to_the_next_valence_band_eV": 0.42}, "ground_state": {"method": "r²SCAN", "program": "dft", "energy_above_hull_meV_per_atom": 31, "magnetic_order": "none"}, "notes_on_the_results": {"notes": ["HSE06 puts the valence top at zone-boundary point k = (1, 0, 0), so the holes' masses may differ from these.", "The gap of these bands, 0.43 eV, is well under HSE06's with spin–orbit coupling, 1.39, so their edges may be other states than the real ones, or have other shapes.", "The remaining notes are on the crystal's structure and ground state.", "The crystal lies 31 meV per atom above another structure of this formula, one from the Materials Project in space group P2/m."], "on_the_method": {"known_error": "These bands' gap is far from HSE06's, which our tests don't cover, and a light band's mass can then be off by a factor of two or more."}}, "run_times": {"this_property": ["r²SCAN single point with band energies, 2 runs (8 atoms, 200 k-points): 9 s (bands at 1 k-point) and 15 s (bands at 144 k-points) on 4 vCPUs.", "r²SCAN single point with band energies, 4 runs (8 atoms, 200 k-points): from 9 s (bands at 267 k-points) to 11 s (bands at 320 k-points) on 16 vCPUs (AMD EPYC), summing to 40 s.", "BoltzTraP2, band interpolation and Boltzmann transport (8 atoms, 3 bands, 660 irreducible k-points): 10 s on 4 vCPUs (AMD EPYC).", "Together these used 13 vCPU-minutes."]}}